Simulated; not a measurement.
{"formula": "AgCuZnSiS4", "space_group": "Pc", "property": "random alloy", "of": {"alloy": "(Ag1-xCux)2ZnSiS4", "x": 0.5}, "method": {"name": "r²SCAN on a special quasirandom cell of 128 atoms, at 0 K and without the entropy of mixing; the gap is HSE06's without spin–orbit coupling, self-consistent on one k-point, plus what a dense mesh adds in the end members, and with degenerate band edges averaged", "program": "The DFT code, and icet 4.0 for the arrangement", "known_error": "In our tests on 80 compounds of Cu or Ag, HSE06 missed the measured gap by 0.35 eV on average, and was usually too narrow; in 15 alloys, mostly of tetrahedral semiconductors, its bowing was 0.2 eV off on average."}, "notes": ["The distances are means over each shared site's 4 nearest atoms.", "Ag is spread evenly over 2 kinds of site, though real atoms may prefer one.", "The formation energy is relative to fcc Ag, fcc Cu, hcp Zn, diamond Si and orthorhombic S₈."], "caution": "Some of these results are doubtful; see the notes after them.", "values": {"band_gap_eV": 2.93, "band_gap_with_spin_orbit_eV": 2.92, "gap_type": null, "valence_top_at": "Γ", "conduction_bottom_at": "Γ", "bowing_at_this_x_eV": 0.53, "end_members_gaps_in_this_structure_eV": {"Ag2ZnSiS4": 2.96, "Cu2ZnSiS4": 3.06}, "mixing_energy_meV_per_atom": 10.9, "interaction_parameter_eV_per_shared_site": 0.174, "formation_energy_eV_per_atom": -0.636, "density_g_per_cm3": 4.22, "volume_Å3_per_atom": 19.32, "volume_above_vegards_law_percent": -0.2, "mean_nearest_neighbour_distances_Å": {"Ag–S": 2.53, "Cu–S": 2.33}}, "structure": {"cell": {"a": 6.262, "b": 6.478, "c": 9.834, "beta": 129.21}, "sites": [[{"Ag": 0.5, "Cu": 0.5}, "2a", 0, 0.1549, 0], [{"Ag": 0.5, "Cu": 0.5}, "2a", 0.2385, 0.3265, 0.7499], ["Zn", "2a", 0.7438, 0.3194, 0.2442], ["Si", "2a", 0.4993, 0.1783, 0.4971], ["S", "2a", 0.1539, 0.186, 0.4931], ["S", "2a", 0.3919, 0.3232, 0.266], ["S", "2a", 0.6158, 0.1332, 0.0005], ["S", "2a", 0.8372, 0.3342, 0.7287]], "relaxed_in": "r²SCAN", "starting_structure": "one between the relaxed Ag2ZnSiS4 and Cu2ZnSiS4, both begun in the structure of Ag2ZnSiS4, which is a calculated one from the Materials Project"}, "ground_state": {"method": "r²SCAN", "program": "dft", "energy_above_hull_meV_per_atom": 11}, "notes_on_the_results": {"notes": ["The direct and indirect gaps are too close to tell which is the smaller.", "The bowing is of the gap at Γ, which is 3.07 eV in Ag2ZnSiS4 and 3.06 in Cu2ZnSiS4.", "The structure is the supercell's average, in Ag2ZnSiS4's symmetry, and the atoms lie up to 0.25 Å from its sites. A learned potential took the relaxation's first steps, and DFT finished it."]}, "run_times": {"this_property": ["r²SCAN single point (16 atoms, 36 k-points, spin-polarised): 26 s on 4 vCPUs (AMD EPYC).", "r²SCAN single point (16 atoms, 120 k-points): 10 s on 16 vCPUs (AMD EPYC).", "r²SCAN relaxation (16 atoms, 36 k-points, 4 steps): 7 s on 16 vCPUs (AMD EPYC).", "r²SCAN single point with band energies (16 atoms, 36 k-points, bands at 74 k-points): 14 s on 16 vCPUs (AMD EPYC).", "r²SCAN single point with band energies (16 atoms, 36 k-points, bands at 10 k-points): 20 s on 4 vCPUs (AMD EPYC).", "The learned potential PET-MAD, first guess at the structure, which DFT may not use (16 atoms): 14 s on 4 vCPUs (AMD EPYC).", "r²SCAN single point, 4 runs (16 atoms): from 23 s (36 k-points, spin-polarised) to 35 s (64 k-points) on 4 vCPUs (AMD EPYC), summing to 2.0 min.", "r²SCAN single point (16 atoms, 150 k-points): 13 s on 16 vCPUs (AMD EPYC).", "r²SCAN relaxation, 2 runs (4 steps): 9 s (16 atoms, 36 k-points) and 2.5 min (128 atoms, 2×2×2 k-mesh) on 16 vCPUs (AMD EPYC).", "r²SCAN relaxation (16 atoms, 24 k-points, 5 steps): 21 s on 4 vCPUs (AMD EPYC).", "r²SCAN single point with band energies, 2 runs: 17 s (16 atoms, 36 k-points, bands at 96 k-points) and 70 s (128 atoms, 1 k-point, bands at 4 k-points) on 16 vCPUs.", "r²SCAN single point with band energies, 3 runs (16 atoms): from 12 s (8 k-points, bands at 3 k-points) to 16 s (36 k-points, bands at 5 k-points) on 4 vCPUs (AMD EPYC), summing to 42 s.", "The learned potential PET-MAD, relaxations of the shaken end members, with the choice of their supercell (128 atoms): 56 s on 4 vCPUs (AMD EPYC).", "HSE06 single point with band energies, 4 runs (16 atoms, bands at 3 k-points): from 30 s (36 k-points) to 34 s (8 k-points) on 16 vCPUs (AMD EPYC), summing to 2.1 min.", "icet and the learned potential PET-MAD, search for a special quasirandom structure, and its relaxation to start DFT from (128 atoms): 1.9 min on 4 vCPUs (AMD EPYC).", "r²SCAN+SOC single point with band energies, 2 runs (16 atoms, 8 k-points, bands at 3 k-points): 35 to 40 s each on 4 vCPUs (AMD EPYC).", "HSE06 single point with unfolded bands (128 atoms, 1 k-point, bands at 3 k-points): 39 min on 32 vCPUs (AMD EPYC).", "Together these used 23 vCPU-hours.", "Its runs, timed or not, include those on its pure end members."]}}